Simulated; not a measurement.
{"formula": "IrS2", "space_group": "Pnma", "property": "an insulator's gap by self-consistent GW, with excitons in the screening", "method": {"name": "QSGW with the vertex, starting from the crystal as relaxed in r²SCAN", "program": "VASP 6.6.1; our DFT code", "as_run": ["QSGW with the vertex, by VASP on top of our DFT code's G₀W₀, on the structure that r²SCAN relaxed in our DFT code, without spin–orbit coupling or phonons. Starting from HSE06, the levels and orbitals are iterated in both G and the screening, first plainly and then with the attraction between electrons and holes in the screening."], "by_quantity": ["band gap, least direct gap: QSGW with the vertex"], "in_general": "Quasiparticle self-consistent GW, with a vertex that adds the attraction between electrons and holes to its screening, and so removes most of plain QSGW's excess. A like method missed measured gaps by 0.3 eV on average over 101 crystals (Großmann and colleagues, 2025). Spin–orbit coupling and phonons, which both narrow gaps, are left out. Our DFT code calculates the first step and VASP the further cycles. Our own scripts extrapolate the first step in plane waves and k-points, add the cycles' change, corrected for their coarse mesh, and interpolate onto denser bands."}, "notes": ["QSGW with the vertex, by VASP on top of our DFT code's G₀W₀, on the structure that r²SCAN relaxed in our DFT code, without spin–orbit coupling or phonons. Starting from HSE06, the levels and orbitals are iterated in both G and the screening, first plainly and then with the attraction between electrons and holes in the screening.", "The attraction between electrons and holes makes the electrons screen more strongly, and that is what narrows the gap."], "values": {"band_gap_by_QSGW_with_the_vertex_in_eV": 1.06, "least_direct_gap_by_QSGW_with_the_vertex_in_eV": 1.18}, "structure": {"cell": {"a": 19.947, "b": 3.58, "c": 5.655}, "sites": [["Ir", "4c", 0.0773, 0.25, 0.0733], ["Ir", "4c", 0.3039, 0.25, 0.0588], ["S", "4c", 0.1236, 0.25, 0.4531], ["S", "4c", 0.2633, 0.25, 0.6793], ["S", "4c", 0.3591, 0.25, 0.4366], ["S", "4c", 0.4914, 0.25, 0.7232]], "relaxed_in": "r²SCAN", "starting_structure": "a measured one from the Crystallography Open Database"}, "notes_on_the_results": {"notes": ["Band gap by QSGW with the vertex: 1.06 eV, indirect, from a point near k = (0, 0.14, 0.17) to the zone-boundary point k = (0, 0.5, 0.5). The least direct gap is 1.18 eV, at Γ. Here k is in the reciprocal axes of the conventional cell.", "Between the two edge states HSE06 gives a gap of 1.30 eV, one step of GW from it gives 1.23, QSGW gives 1.13 and QSGW with the vertex gives 1.06.", "Spin–orbit coupling changes r²SCAN's gap by under 0.02 eV, which isn't included."], "on_the_method": {"caveats": ["The vertex's step is from 4 k-points, with 84 filled bands and 29 empty ones. The numerical error is about ±0.21 eV, its largest part from the wide broadening with which the cycles were run."], "uncertainty_of_the_calculation": {"band gap": "0.21 eV"}}}, "run_times": {"this_calculation": ["Our DFT code, G₀W₀@HSE06 quasiparticle energies with their ground state (24 atoms, 18 k-points, 1,033 bands, 100 eV screening cutoff): 24 min on 16 vCPUs (AMD EPYC).", "Our DFT code, G₀W₀@HSE06 quasiparticle energies with their ground state (24 atoms, 30 k-points, 1,033 bands, 100 eV screening cutoff): 34 min on 60 vCPUs (Intel Xeon).", "Our DFT code, G₀W₀@r²SCAN quasiparticle energies with their ground state (24 atoms, 4 k-points, 1,033 bands, 100 eV screening cutoff): 4.8 min on 4 vCPUs (Intel Xeon).", "Our DFT code, G₀W₀@r²SCAN quasiparticle energies with their ground state, 2 runs (24 atoms, 4 k-points): 4.7 min (1,159 bands, 105 eV screening cutoff) and 7.2 min (2,116 bands, 165 eV screening cutoff) on 16 vCPUs.", "Our DFT code, G₀W₀@r²SCAN quasiparticle energies with their ground state (24 atoms, 4 k-points, 4,016 bands, 260 eV screening cutoff): 19 min on 60 vCPUs (AMD EPYC).", "Our DFT code, r²SCAN single point with band energies (24 atoms, 56 k-points, bands at 13 k-points): 9 s on 16 vCPUs (AMD EPYC).", "Our DFT code, r²SCAN single point with band energies (24 atoms, 56 k-points, bands at 5 k-points): 30 s on 4 vCPUs (Intel Xeon).", "Our DFT code, r²SCAN+SOC single point with band energies (24 atoms, 36 k-points, with a search for the band edges over many further k-points): 14 min on 16 vCPUs (AMD EPYC)."]}}